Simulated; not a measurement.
{"formula": "Ba3SrO4", "space_group": "Pm-3m", "property": "electronic permittivity and Born charges", "method": {"name": "HSE06 perturbation theory, with the ions held, on the structure from r²SCAN", "program": "dft", "known_error": "In our tests of HSE06 on 19 crystals without moments, the electronic permittivity was typically 2% from the measured one, and at worst 35% too low."}, "notes": ["The indices and the reflectance, at normal incidence, hold well below the gap and above the vibrations, and the polarisability is by Clausius and Mossotti's relation.", "Tensors have x along a and y in the plane of a and b, and a Born tensor is that of the atom at its site's listed position, with a row for each direction of the field. An element's sites are numbered in the structure's order.", "The remaining notes are on the crystal's structure and ground state.", "The gap in r²SCAN is typically 20 to 30% too narrow, by our tests."], "caution": "Some of these results are doubtful; see the notes after them.", "values": {"electronic_permittivity": 3.61, "refractive_index": 1.9, "principal_refractive_indices": [1.899, 1.899, 1.899], "birefringence": 0.0, "reflectance_below_the_gap": 0.096, "electronic_polarisability_Å3_per_formula_unit": 18.1, "electronic_permittivity_tensor": [[3.61, 0, 0], [0, 3.61, 0], [0, 0, 3.61]], "born_charges_e": [{"site": "Ba", "mean": 2.67, "tensor": [[2.71, 0, 0], [0, 2.64, 0], [0, 0, 2.64]]}, {"site": "Sr", "mean": 2.42}, {"site": "O1", "mean": -2.7}, {"site": "O2", "mean": -2.57, "tensor": [[-2.27, 0, 0], [0, -2.73, 0], [0, 0, -2.73]]}]}, "structure": {"cell": {"a": 5.462}, "sites": [["Ba", "3c", 0, 0.5, 0.5], ["Sr", "1a", 0, 0, 0], ["O", "1b", 0.5, 0.5, 0.5], ["O", "3d", 0.5, 0, 0]], "relaxed_in": "r²SCAN", "starting_structure": "a calculated one from the Materials Project"}, "ground_state": {"method": "r²SCAN", "program": "dft", "energy_above_hull_meV_per_atom": 36, "magnetic_order": "none"}, "notes_on_the_results": {"notes": ["The structure's stability wasn't tested in HSE06. In r²SCAN a vibration at Γ is imaginary, at 79i cm⁻¹.", "The remaining notes are on the crystal's structure and ground state.", "Another structure of this formula, one from Alexandria in space group Cmmm, lies 13 meV per atom below the crystal."]}, "run_times": {"this_property": ["HSE06 single point (8 atoms, 32 k-points): 11 s on 16 vCPUs (AMD EPYC).", "HSE06 DFPT permittivity and Born charges with their ground state (8 atoms, 32 k-points, 32-point k-mesh for the field's response in a reduced basis, 384-point k-mesh for the sum of the electric susceptibility, 3×3×3 k-mesh for the exact exchange in that response): 4.4 min on 16 vCPUs (AMD EPYC).", "Together these used 73 vCPU-minutes."]}}